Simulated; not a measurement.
{"series": "Ions by the loss of py from M(CO)3(py), in the gas", "what_changes": "the central atom, M", "about": "These values are gathered from the members' own records, and the series may have further members that aren't given here. A pair of members is compared in the methods that have both. The methods disagree on it if two put it in opposite orders, each by more than any stated margin, and it's otherwise too close to tell if one is within that margin. Signs are counted likewise. A percentage is null where the mean size is within the margin. Agreement between methods doesn't show that they're right.", "quantities": [{"quantity": "the threshold at 0 K of dissociative ionisation, in eV", "methods_and_checks": ["A threshold is the least energy that an electron has to bring for the parts at rest, with no barrier or resonance calculated, and a negative one means that the step gives out energy. Single points in PySCF, in a triple-zeta basis with diffuse functions (quadruple zeta for CCSD(T)), on ωB97X-D3(BJ) structures, with a shared spin–orbit shift and, unless the value is vertical, zero-point energy. A member may never have been made. Each ion has the lowest form that any start reached. Other isomers weren't searched for, and may lie lower. The check that follows covers only the members that are marked as within it. On 16 measured thresholds of dissociative ionisation (of halomethanes, three hydrides and three carbonyls), ωB97M-V is off by a mean of 0.25 eV (2.1%), which passes the limit of 3% that was set beforehand, as do its trends."], "members": [{"member": "e⁻ + Fe(CO)3(py) → Fe(CO)3⁺ + pyridine + 2 e⁻", "note": "ωB97M-V lies 0.40 eV outside the other functionals' range for this value, so the main value is unsure. In smaller compounds of transition metals where it did so, CCSD(T) usually lay towards the others. In the reference determinant of B2GP-PLYP-D3(BJ), Fe(CO)3(py) is a mixture of spins (⟨S²⟩ is 2.84, against 2.00 for a pure triplet), which makes B2GP-PLYP-D3(BJ) less sure.", "ωB97M-V": 7.94, "PBE0-D3(BJ)": 8.43, "r²SCAN-D4": 9.36, "B2GP-PLYP-D3(BJ)": 8.33}, {"member": "e⁻ + Ru(CO)3(py) → Ru(CO)3⁺ + pyridine + 2 e⁻", "note": "ωB97M-V lies 0.41 eV outside the other functionals' range for this value, so the main value is unsure. In smaller compounds of transition metals where it did so, CCSD(T) usually lay towards the others.", "ωB97M-V": 8.69, "PBE0-D3(BJ)": 9.1, "r²SCAN-D4": 9.4, "B2GP-PLYP-D3(BJ)": 9.62}, {"member": "e⁻ + Ni(CO)3(py) → Ni(CO)3⁺ + pyridine + 2 e⁻", "note": "ωB97M-V lies 0.36 eV outside the other functionals' range for this value, so the main value is unsure. In smaller compounds of transition metals where it did so, CCSD(T) usually lay towards the others. The double hybrid lies 1.23 eV outside the other functionals' range for this value. Either side may be wrong, as where one determinant describes a species badly.", "ωB97M-V": 8.22, "PBE0-D3(BJ)": 8.57, "r²SCAN-D4": 9.61, "B2GP-PLYP-D3(BJ)": 10.83}, {"member": "e⁻ + Pt(CO)3(py) → Pt(CO)3⁺ + pyridine + 2 e⁻", "ωB97M-V": 8.69, "PBE0-D3(BJ)": 8.92, "r²SCAN-D4": 9.15, "B2GP-PLYP-D3(BJ)": 9.12}], "agreement": {"margin": 0.05, "all methods": {"on_each_member's_sign": {"agree": 4, "disagree": 0}, "on_each_pair's_order": {"agree": 1, "disagree": 3, "too_close_to_tell": 2}}, "PBE0-D3(BJ) against ωB97M-V": {"on_each_member's_sign": {"agree": 4, "disagree": 0}, "on_each_pair's_order": {"agree": 5, "disagree": 0, "too_close_to_tell": 1}, "mean_difference": 0.37, "mean_absolute_difference_as_percent_of_the_mean_size": 4.4, "mean_absolute_difference_in_changes_between_members_as_percent_of_their_mean_size": 30.9}, "r²SCAN-D4 against ωB97M-V": {"on_each_member's_sign": {"agree": 4, "disagree": 0}, "on_each_pair's_order": {"agree": 1, "disagree": 3, "too_close_to_tell": 2}, "mean_difference": 0.995, "mean_absolute_difference_as_percent_of_the_mean_size": 11.9, "mean_absolute_difference_in_changes_between_members_as_percent_of_their_mean_size": 130.9}, "B2GP-PLYP-D3(BJ) against ωB97M-V": {"on_each_member's_sign": {"agree": 4, "disagree": 0}, "on_each_pair's_order": {"agree": 3, "disagree": 2, "too_close_to_tell": 1}, "mean_difference": 1.09, "mean_absolute_difference_as_percent_of_the_mean_size": 13.0, "mean_absolute_difference_in_changes_between_members_as_percent_of_their_mean_size": 263.2}}}, {"quantity": "the threshold at 0 K of dissociative attachment, with the electron on what remains, in eV", "methods_and_checks": ["A threshold is the least energy that an electron has to bring for the parts at rest, with no barrier or resonance calculated, and a negative one means that the step gives out energy. Single points in PySCF, in a triple-zeta basis with diffuse functions (quadruple zeta for CCSD(T)), on ωB97X-D3(BJ) structures, with a shared spin–orbit shift and, unless the value is vertical, zero-point energy. A member may never have been made. Each ion has the lowest form that any start reached. Other isomers weren't searched for, and may lie lower. Thresholds of attachment aren't checked against measurements."], "members": [{"member": "e⁻ + Fe(CO)3(py) → Fe(CO)3⁻ + pyridine", "note": "The methods disagree on the spin of Fe(CO)3⁻: the quartet is lower in B2GP-PLYP-D3(BJ), by up to 0.21 eV. The relaxed Fe(CO)3⁻ is taken as the doublet in every method. In the reference determinant of B2GP-PLYP-D3(BJ), Fe(CO)3(py) is a mixture of spins (⟨S²⟩ is 2.84, against 2.00 for a pure triplet), which makes B2GP-PLYP-D3(BJ) less sure. Its own record has more doubts.", "ωB97M-V": -0.04, "PBE0-D3(BJ)": -0.2, "r²SCAN-D4": -0.39, "B2GP-PLYP-D3(BJ)": -0.46}, {"member": "e⁻ + Ru(CO)3(py) → Ru(CO)3⁻ + pyridine", "ωB97M-V": -0.05, "PBE0-D3(BJ)": -0.19, "r²SCAN-D4": -0.29, "B2GP-PLYP-D3(BJ)": -0.16}, {"member": "e⁻ + Ni(CO)3(py) → Ni(CO)3⁻ + pyridine", "note": "The double hybrid lies 0.62 eV outside the other functionals' range for this value. Either side may be wrong, as where one determinant describes a species badly. In the reference determinant of B2GP-PLYP-D3(BJ), Ni(CO)3⁻ is a mixture of spins (⟨S²⟩ is 0.99, against 0.75 for a pure doublet), which makes B2GP-PLYP-D3(BJ) less sure.", "ωB97M-V": -0.24, "PBE0-D3(BJ)": -0.48, "r²SCAN-D4": -0.52, "B2GP-PLYP-D3(BJ)": 0.38}, {"member": "e⁻ + Pt(CO)3(py) → Pt(CO)3⁻ + pyridine", "ωB97M-V": -0.83, "PBE0-D3(BJ)": -1.08, "r²SCAN-D4": -1.19, "B2GP-PLYP-D3(BJ)": -0.87}], "agreement": {"margin": 0.05, "all methods": {"on_each_member's_sign": {"agree": 1, "disagree": 1, "too_close_to_tell": 2}, "on_each_pair's_order": {"agree": 3, "disagree": 2, "too_close_to_tell": 1}}, "PBE0-D3(BJ) against ωB97M-V": {"on_each_member's_sign": {"agree": 2, "disagree": 0, "too_close_to_tell": 2}, "on_each_pair's_order": {"agree": 5, "disagree": 0, "too_close_to_tell": 1}, "mean_difference": -0.198, "mean_absolute_difference_as_percent_of_the_mean_size": 68.1, "mean_absolute_difference_in_changes_between_members_as_percent_of_their_mean_size": 16.0}, "r²SCAN-D4 against ωB97M-V": {"on_each_member's_sign": {"agree": 2, "disagree": 0, "too_close_to_tell": 2}, "on_each_pair's_order": {"agree": 5, "disagree": 0, "too_close_to_tell": 1}, "mean_difference": -0.307, "mean_absolute_difference_as_percent_of_the_mean_size": 106.0, "mean_absolute_difference_in_changes_between_members_as_percent_of_their_mean_size": 16.8}, "B2GP-PLYP-D3(BJ) against ωB97M-V": {"on_each_member's_sign": {"agree": 1, "disagree": 1, "too_close_to_tell": 2}, "on_each_pair's_order": {"agree": 3, "disagree": 2, "too_close_to_tell": 1}, "mean_difference": 0.0125, "mean_absolute_difference_as_percent_of_the_mean_size": 102.6, "mean_absolute_difference_in_changes_between_members_as_percent_of_their_mean_size": 124.6}}}]}